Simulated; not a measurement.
{"formula": "Ra2GdPaO6", "space_group": "Fm-3m", "property": "band gap", "method": {"name": "HSE06, without phonons or spin–orbit coupling, but for the values that name the coupling", "program": "dft", "known_error": "In our three tests on gaps that end in an empty f level, HSE06 without spin–orbit coupling lay 0 to 1.1 eV above the measured optical gap."}, "notes": ["The least direct gap is taken within one spin.", "That is with the moments along c, and is only an estimate, since a magnet's band edges may be other states in the two methods.", "The remaining notes are on the crystal's structure and ground state.", "Nearly all the compounds of Ra from which the hull is built are copies of like elements' compounds, so a missing competing phase is likelier than usual.", "Few compounds of Pa have been made, so a missing competing phase is likelier than usual.", "r²SCAN can choose the wrong magnetic order, or give one to a crystal that really has none."], "caution": "The crystal's structure or ground state is in some doubt; see the notes after the results.", "values": {"band_gap_eV": 5.35, "gap_type": "indirect", "valence_top_at": "X", "conduction_bottom_at": "Γ", "least_direct_gap_eV": 5.41, "least_direct_gap_at": "X", "band_gap_with_spin_orbit_eV": 5.09}, "structure": {"cell": {"a": 8.924}, "sites": [["Ra", "8c", 0.25, 0.25, 0.25], ["Gd", "4a", 0, 0, 0], ["Pa", "4b", 0.5, 0.5, 0.5], ["O", "24e", 0.2561, 0, 0]], "relaxed_in": "r²SCAN", "starting_structure": "a guess, made by putting other elements into another crystal's structure, with its cell estimated from like compounds, by learned potentials and a fit to DFT's volumes"}, "ground_state": {"method": "r²SCAN", "program": "dft", "energy_above_hull_meV_per_atom": 0, "band_gap_eV": 3.63, "band_gap_with_spin_orbit_eV": 3.37, "magnetic_order": "ferromagnetic", "kind_of_order_is_decided_in_this_method": false}, "notes_on_the_results": {"notes": ["Both edges belong to the majority spin.", "The gap with spin–orbit coupling is HSE06's, less the 0.26 eV that the coupling takes from the gap in r²SCAN on this structure.", "The remaining notes are on the crystal's structure and ground state.", "The magnetic order is undecided, since the lowest states are too close to rank with confidence."]}, "run_times": {"this_property": ["HSE06 single point with band energies, 2 runs (10 atoms, 3×3×3 k-mesh, spin-polarised): 44 s (bands at 1 k-point) and 88 s (bands at 4 k-points) on 16 vCPUs."]}}